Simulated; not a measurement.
{"formula": "C6H8Cu2Mo3N6O10", "space_group": "P-1", "property": "refractive index and optical absorption", "method": {"name": "r²SCAN+rVV10 by independent particles, moved to HSE06's gap, without excitons, local fields, phonons or spin–orbit coupling", "program": "dft", "known_error": "In our tests on 54 crystals with direct gaps over 1.2 eV, it missed the refractive index measured below the gap by 3% on average, while Abbe numbers were about a quarter too high, and absorption near the edge was often only half the measured."}, "notes": ["The onsets share the error of HSE06's gap. In our tests on 25 oxides of early transition metals to which it gave 2 to 4 eV, HSE06 missed the measured gap, mostly an edge of absorption, by 0.4 eV on average, and was usually too wide.", "Coordinates of k are in the reciprocal axes of the conventional cell.", "The remaining notes are on the crystal's structure and ground state.", "r²SCAN binds monovalent Cu in oxides too weakly against divalent Cu and the metal, by about 0.1 eV for each Cu atom in our test against measurement. So it makes Cu₂O unstable against CuO and Cu, though the real one is stable.", "r²SCAN+rVV10 puts Cu's and Ag's filled d levels too high, so such a compound's gap is typically 0.6 to 1.1 eV too narrow, and can close."], "structure": {"cell": {"a": 8.185, "b": 10.329, "c": 10.433, "alpha": 114.14, "beta": 103.36, "gamma": 91.77}, "sites": [["Cu", "2i", 0.087, 0.3855, 0.465], ["Cu", "2i", 0.3282, 0.6096, 0.0967], ["Mo", "2i", 0.0953, 0.9262, 0.5962], ["Mo", "2i", 0.1829, 0.9336, 0.2466], ["Mo", "2i", 0.4302, 0.1637, 0.5568], ["C", "2i", 0.1654, 0.2814, 0.182], ["C", "2i", 0.1886, 0.5087, 0.2802], ["C", "2i", 0.2181, 0.4804, 0.7794], ["C", "2i", 0.3116, 0.2531, 0.9876], ["C", "2i", 0.3414, 0.6144, 0.7106], ["C", "2i", 0.4802, 0.21, 0.043], ["O", "2i", 0.0272, 0.9971, 0.7792], ["O", "2i", 0.0378, 0.8986, 0.4012], ["O", "2i", 0.1052, 0.7481, 0.5711], ["O", "2i", 0.1471, 0.7491, 0.1463], ["O", "2i", 0.21, 0.1497, 0.4567], ["O", "2i", 0.2764, 0.9952, 0.1475], ["O", "2i", 0.3002, 0.0111, 0.6579], ["O", "2i", 0.3818, 0.9478, 0.396], ["O", "2i", 0.4643, 0.747, 0.5126], ["O", "2i", 0.4643, 0.2825, 0.7404], ["N", "2i", 0.1345, 0.3908, 0.2936], ["N", "2i", 0.228, 0.4975, 0.6598], ["N", "2i", 0.2372, 0.3313, 0.1059], ["N", "2i", 0.2519, 0.477, 0.1671], ["N", "2i", 0.3176, 0.5808, 0.9012], ["N", "2i", 0.3952, 0.6663, 0.8553], ["H", "2i", 0.1406, 0.1691, 0.1558], ["H", "2i", 0.1377, 0.3938, 0.7765], ["H", "2i", 0.1832, 0.6171, 0.3542], ["H", "2i", 0.2237, 0.1569, 0.9104], ["H", "2i", 0.3283, 0.3214, 0.9338], ["H", "2i", 0.3824, 0.6635, 0.6473], ["H", "2i", 0.4642, 0.1446, 0.1003], ["H", "2i", 0.4697, 0.8512, 0.0491]], "relaxed_in": "r²SCAN+rVV10", "starting_structure": "a measured one from the Crystallography Open Database"}, "values": {"refractive_index_at_long_wavelengths": 2.03, "electronic_permittivity": 4.13, "refractive_index_at_589_nm": 2.15, "refractive_index_at_589_nm_by_polarisation": {"at 20° from a": 2.01, "at 8° from c": 2.14, "at 25° from b": 2.29}, "birefringence_at_long_wavelengths": 0.211, "birefringence_at_589_nm": 0.281, "abbe_number": null, "onset_of_direct_absorption_at_1_per_μm_eV": 2.71, "onset_above_band_gap_eV": 0.0, "onset_of_direct_absorption_at_10_per_μm_eV": 2.92, "direct_absorption_at_589_nm_per_μm": 0, "efficiency_of_an_ideal_solar_cell_0.5_μm_thick_by_direct_absorption_percent": 8.5}, "ground_state": {"method": "r²SCAN+rVV10", "program": "dft", "energy_above_hull_meV_per_atom": 174, "magnetic_order": "none"}, "notes_on_the_results": {"notes": ["Every transition is moved up by 1.12 eV, which makes the least direct gap 2.71 eV, as in HSE06. That is also its band gap.", "The transition across r²SCAN+rVV10's least direct gap, at the zone-boundary point k = (0, 0.5, −0.5), is weak: its Kane energy 2|p|²/m is 0.03 eV, as a mean over polarisations. That is summed over the 2 transitions within about 0.03 eV of the lowest. The first transition at that point whose mean Kane energy is 1 eV or more lies 2.91 eV higher.", "Some polarisation reaches 1 per μm at 2.71 eV, and at 2.82 eV all of them do, a spread of 0.10 eV. The first polarisation lies at 11° from b and the last at 17° from a, 79° apart.", "Up to 10 eV, the mean ε₂, smoothed by 0.1 eV, has peaks of 1.7 at 3.0 eV, 1.7 at 3.7 eV and 4.6 at 6.9 eV.", "The mean index rises by 0.1530 from 656 to 486 nm, for an Abbe number of 7.5, which doesn't count, since the crystal absorbs at or near those wavelengths.", "Sunlight (AM1.5G) offers 3.9 mA/cm² above the band gap of 2.71 eV, of which a film 500 nm thick on a mirror, with no reflection at its front, absorbs 3.8. With only the radiative loss of a perfect absorber with that gap, a film's efficiency would be 8.5%."]}, "run_times": {"this_property": ["HSE06 single point with band energies (70 atoms, 12 k-points, bands at 6 k-points): 59 s on 32 vCPUs (AMD EPYC).", "r²SCAN+rVV10 single point with independent-particle optics (70 atoms, 36 k-points, 412 bands, k·p interpolation between the k-points): 1.8 min on 16 vCPUs (AMD EPYC).", "r²SCAN+rVV10 single point with independent-particle optics (70 atoms, 36 k-points, 1 k-point for the optics, 123 empty bands): 94 s on 16 vCPUs (AMD EPYC).", "Together these used 86 vCPU-minutes."]}}